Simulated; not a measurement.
{"formula": "Ca2Pt4CuSn3", "space_group": "P-4m2", "property": "Mössbauer parameters", "of": {"nucleus": "119Sn"}, "method": {"name": "r²SCAN", "program": "dft", "known_error": "In our tests its isomer shifts missed 27 measured ones by 0.12 mm/s on average, and its splittings were typically a quarter off, and too large for tin(II)."}, "notes": ["The parameters are for atoms at rest. Velocities are for the γ ray of 23.87 keV. The splitting has the sign of eQVzz, for the excited level's tabulated quadrupole moment Q of −132 mb (Stone, IAEA, INDC(NDS)-0833, 2021). A site's number counts its element's sites in the structure's order.", "The isomer shift is against CaSnO₃ or SnO₂, from the density at the nucleus by a straight line that is fitted to the measured shifts of 27 sites. How well it ranks similar crystals hasn't been tested.", "Spin–orbit coupling is left out, which can move the gradients at and beside Pt and Sn. In our tests it moved some heavy elements' by next to nothing, and Bi's in Bi₂Se₃ by over half."], "structure": {"cell": {"a": 4.217, "c": 11.666}, "sites": [["Ca", "2g", 0, 0.5, 0.2682], ["Pt", "1a", 0, 0, 0], ["Pt", "1b", 0.5, 0.5, 0], ["Pt", "2g", 0, 0.5, 0.6382], ["Cu", "1c", 0.5, 0.5, 0.5], ["Sn", "1d", 0, 0, 0.5], ["Sn", "2g", 0, 0.5, 0.8611]], "relaxed_in": "r²SCAN", "starting_structure": "a calculated one from the Alexandria database"}, "values": {"sites": {"Sn1": {"isomer_shift_mm_per_s": 1.66, "quadrupole_splitting_mm_per_s": 0.58, "Vzz_1e21_V_per_m2": -7.04, "asymmetry": 0, "Vzz_axis": "along c"}, "Sn2": {"isomer_shift_mm_per_s": 1.62, "quadrupole_splitting_mm_per_s": 0.86, "Vzz_1e21_V_per_m2": -10.3, "asymmetry": 0.05, "Vzz_axis": "along c (towards a neighbouring Pt)"}}, "mean_isomer_shift_mm_per_s": 1.63}, "ground_state": {"method": "r²SCAN", "program": "dft", "energy_above_hull_meV_per_atom": 69, "magnetic_order": "none"}, "notes_on_the_results": {"notes": ["By Löwdin's projections, Sn1's valence shell holds 1.47 s and 2.97 p electrons, of which the p orbital along the axis of Vzz holds 1.03 electrons, and the two across it 0.97 each on average; Sn2's valence shell holds 1.43 s and 2.94 p electrons, of which the p orbital along the axis of Vzz holds 1.01 electrons, and the two across it 0.97 each on average. These counts move charge from anions to cations, so they compare only between sites with like neighbours, and to about 0.03 electron. In our tests an imbalance of under 0.2 electron followed the gradient poorly. In a few test crystals an s electron was worth about +3.6 mm/s of shift, and a p electron −0.4."]}, "run_times": {"this_property": ["r²SCAN single point with electric field gradients, 2 runs (10 atoms): 32 s (1,960 k-points) and 36 s (968 k-points) on 16 vCPUs (Intel Xeon).", "r²SCAN single point (10 atoms, 432 k-points): 66 s on 4 vCPUs (Intel Xeon).", "Together these used 23 vCPU-minutes."]}}